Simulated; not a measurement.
{"formula": "Sr8Al7", "space_group": "P2_13", "property": "a calculation that gave no result", "of": {"calculation": "the Boltzmann equation for a metal", "settings": {"spin-orbit": false, "functional": "PBEsol"}}, "method": {"name": "An attempt at harmonic phonons and their coupling to the electrons by linear response in PBEsol, without spin–orbit coupling, and then at the Boltzmann equation", "program": "dft"}, "caution": "The crystal's structure or ground state is in some doubt; see the notes after the results.", "structure": {"cell": {"a": 12.759}, "sites": [["Sr", "4a", 0.065, 0.065, 0.065], ["Sr", "4a", 0.4366, 0.4366, 0.4366], ["Sr", "12b", 0.0467, 0.7719, 0.6877], ["Sr", "12b", 0.051, 0.7554, 0.1919], ["Al", "4a", 0.8193, 0.8193, 0.8193], ["Al", "12b", 0.0004, 0.3314, 0.0629], ["Al", "12b", 0.0052, 0.3263, 0.5583]], "relaxed_in": "r²SCAN", "starting_structure": "a calculated one from the Materials Project"}, "ground_state": {"method": "r²SCAN", "program": "dft", "energy_above_hull_meV_per_atom": 0, "magnetic_order": "ferromagnetic", "kind_of_order_is_decided_in_this_method": false}, "notes_on_the_results": {"notes": ["No value is given. The ground state has moments, which a run in PBEsol didn't keep, and this calculation is of the crystal without them. The calculation needed more memory than a run is given here. The run wasn't on the structure given, but on the one to which it relaxes again in PBEsol without moments. It's in PBEsol since the DFT code's linear response in r²SCAN could have outlasted the time that we give a run.", "The remaining notes are on the crystal's structure and ground state.", "The magnetic order is undecided, since a rougher run with opposed spins, which are slight within the atomic spheres, ended near or below parallel spins and wasn't followed up. DFT often gives a metal weak moments that the real one lacks, so this one's may not be real."]}, "run_times": {"this_calculation": ["PBEsol single point (60 atoms, 4 k-points): 18 s on 4 vCPUs (Intel Xeon).", "PBEsol single point (60 atoms, 54 k-points): 45 s on 16 vCPUs (Intel Xeon).", "PBEsol relaxation (60 atoms, 3×3×3 k-mesh, 4 steps): 44 s on 16 vCPUs (Intel Xeon).", "PBEsol DFPT electron–phonon coupling with its ground state, Boltzmann resistivity and Eliashberg equations, out of memory (60 atoms, 3×3×3 k-mesh, 1×1×1 q-mesh): 3.5 h on 60 vCPUs (Intel Xeon).", "Together these used 207 vCPU-hours."]}}